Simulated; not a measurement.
{"formula": "La2Si4CN6", "space_group": "Pnma", "property": "vacancy", "of": {"defect": "C vacancy", "charge": 0}, "method": {"name": "r²SCAN supercell, relaxed in a fixed cell", "program": "dft", "known_error": "In 25 pure metals the vacancy's energy was 0.3 eV from the measured one on average and up to 1.1 eV off, and five vacancies other than O's in compounds with a gap were 0.2 to 1.1 eV too low; no alloy or metallic compound was checked, and of magnetic compounds only two oxides, whose O vacancies were 0.3 and 0.9 eV too high."}, "notes": ["It is in a supercell of 104 atoms that repeats every 11.8 Å.", "In the compound the chemical potential of C is at most its element's, and wherever it is lower, the vacancy costs less by as much.", "Only the neutral defect was calculated, though in a crystal with a gap a charged one may cost less.", "The remaining notes are on the crystal's structure and ground state.", "The gap in r²SCAN is typically 20 to 30% too narrow, by our tests."], "caution": "Some of these results are doubtful; see the notes after them.", "structure": {"cell": {"a": 10.179, "b": 6.014, "c": 10.551}, "sites": [["La", "4c", 0.05, 0.25, 0.1047], ["La", "4c", 0.4089, 0.25, 0.0612], ["Si", "4c", 0.0172, 0.25, 0.7399], ["Si", "4c", 0.2972, 0.25, 0.5758], ["Si", "8d", 0.2275, 0.0037, 0.3305], ["C", "4c", 0.2047, 0.25, 0.7369], ["N", "4c", 0.2693, 0.25, 0.2545], ["N", "4c", 0.4648, 0.25, 0.6069], ["N", "8d", 0.0548, 0.5206, 0.3335], ["N", "8d", 0.2225, 0.51, 0.9871]], "relaxed_in": "r²SCAN", "starting_structure": "a calculated one from the Materials Project"}, "values": {"formation_energy_with_its_atom_put_in_its_element_eV": 5.07, "element_as": "graphite (space group P6_3/mmc)", "change_of_net_moment_muB": 0.0}, "ground_state": {"method": "r²SCAN", "program": "dft", "energy_above_hull_meV_per_atom": 0, "magnetic_order": "none"}, "notes_on_the_results": {"notes": ["Another defect let the crystal relax to a form that is 2 meV per atom lower, so the crystal is unstable at 0 K, and these numbers are for the undistorted form.", "With no atom moved, it would take 6.46 eV in a run without spin, and perhaps far less with spin.", "Relaxing moves the nearest atoms: 4 Si by 0.03 Å outwards on average.", "The crystal's gap in r²SCAN is 2.74 eV, and the vacancy leaves 2.0 electrons in it, about 1.1 eV above the valence band.", "A learned potential (PET-OMat) gave DFT its first guess. It finds the crystal itself ready to distort, which may be its own error, so it didn't look for other minima, and one may be lower."]}, "run_times": {"this_property": ["The learned potential PET-OMat, relaxations of a supercell with a vacancy (103 atoms, 1 defect position): 73 s on 16 vCPUs (Intel Xeon).", "r²SCAN relaxation in a fixed cell, 2 runs (4 k-points): 29 s (104 atoms, 6 steps) and 42 s (103 atoms, 9 steps) on 16 vCPUs (AMD EPYC).", "r²SCAN single point, 5 runs: from 12 s (52 atoms, 32 k-points) to 37 s (103 atoms, 16 k-points) on 16 vCPUs (AMD EPYC), summing to 2.0 min.", "r²SCAN single point (52 atoms, 8 k-points): 18 s on 4 vCPUs (AMD EPYC).", "Together these used 71 vCPU-minutes.", "Its runs, timed or not, include those on the perfect crystal, but not any shared ones behind its element's energy."]}}